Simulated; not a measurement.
{"formula": "TiNbO4", "space_group": "C2/m", "property": "altermagnetism and spin splitting", "method": {"name": "r²SCAN+U (U = 1.4 eV on Ti)", "program": "dft", "known_error": "Its classing of a given order agreed with a second analysis for all 137 antiferromagnets in our tests, so it is as sure as the calculated order and structure."}, "notes": ["These values belong to the calculated collinear order, which may well not be the real one, and another order would have others.", "In the calculated order, spins are opposed in half of the Ti–Ti pairs at 3.21 Å and in all at 3.92 Å. The real crystal's pattern can be another.", "The remaining notes are on the crystal's structure and ground state.", "r²SCAN+U can choose the wrong magnetic order, or give one to a crystal that really has none.", "A U can give moments to a compound with one d electron that really has none, as it does the metal SrVO₃, and VO₂, whose ions really pair."], "structure": {"cell": {"a": 12.516, "b": 3.92, "c": 6.696, "beta": 106.3}, "sites": [["Ti", "4i", 0.202, 0, 0.3055], ["Nb", "4i", 0.1031, 0, 0.7236], ["O", "4i", 0.0536, 0, 0.362], ["O", "4i", 0.1375, 0, 0.0056], ["O", "4i", 0.2524, 0, 0.6403], ["O", "4i", 0.3688, 0, 0.3023]], "relaxed_in": "r²SCAN+U (U = 1.4 eV on Ti)", "starting_structure": "a calculated one from the Alexandria database"}, "values": {"is_altermagnet": false, "largest_spin_moment_within_a_sphere_μB": 0.62}, "ground_state": {"method": "r²SCAN+U", "program": "dft", "energy_above_hull_meV_per_atom": 0, "magnetic_order": "antiferromagnetic"}, "notes_on_the_results": {"notes": ["It isn't an altermagnet, since a translation takes one spin's atoms to the other's, which makes the two spins' bands the same at every k-point. None of the orders that were searched is one."]}}